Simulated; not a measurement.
{"property": "capture of carriers at a defect's level", "host": "wurtzite AlN", "formula": "AlN", "space_group": "P6_3mc", "defect": "Hf on a site of Al next to Y on a site of Al", "symbol": "Hf_Al–Y_Al", "level": "(0/-1)", "series": ["Capture at the levels of Hf_Al–Y_Al in wurtzite AlN", "Capture at the (0/-1) level of Hf_Al in wurtzite AlN, alone and with a neighbouring defect", "Capture at the (0/-1) level of Y_Al in wurtzite AlN, alone and with a neighbouring defect"], "method": "Every value is calculated by DFT, and not measured, in our plane-wave PAW DFT code. Each is under its method's name: the screened hybrid HSE06; DD-r²SCAN, which is r²SCAN with a share of 1/ε∞ = 0.236 of unscreened exact exchange; the middle-range hybrid HISS; or plain r²SCAN, whose gap is too narrow. The cell has 160 sites, on r²SCAN's lattice, with one mean-value k-point and smooth cutoffs centred on 480 eV (HSE06 and HISS) and 510 eV (DD-r²SCAN and r²SCAN). Each charge's start came from a search of many sites, shapes and spins in r²SCAN and HSE06, on an earlier build. HSE06 relaxed those starts. To find two states that a downhill path joins, one charge's structure is then given the other charge and relaxed. Each method relaxed both states at those spins, and followed each along the line through the minima, with closed shells kept unpolarised. Lower electronic states were searched for at both minima's structures, and not at the other points. The points take a looser SCF tolerance than the default, which moved a test's energy by under 0.2 meV. Where the carrier leaves its orbital on the defect, the difference of the two curves is extended as a straight line. Levels have Kumagai and Oba's correction (Phys. Rev. B 89, 195205), and count from that method's own band edges. The ions beyond the cell are added, as a second vibration that a point charge displaces, to the relaxation energies, Huang–Rhys factors, light, barriers and cross-sections. Cross-sections follow Alkauskas, Yan and Van de Walle (Phys. Rev. B 90, 075202), on each method's anharmonic curves. All take HSE06's electron–phonon coupling with the bands within 26 meV of the edge, uncorrected for the cell's charge, and a point charge's Sommerfeld factor at HSE06's harmonic mean mass. That analysis is by our own code. There is no spin–orbit coupling, dispersion term, vibrational entropy or narrowing of the gap by vibrations.", "lab_check": {"result": "This kind missed most of the marks that were set before it was compared with measurements. Only its levels passed. The figures are HSE06's, mostly for Si, Ge and GaN, and no gate oxide or silicon nitride was checked.", "levels": "Passed in HSE06 and DD-r²SCAN, and missed in the other two. 55 of 57 were found, and missed by 0.13 eV on average (10% of the gap), and by up to 0.67. DD-r²SCAN's missed by 0.13, HISS's by 0.18 and r²SCAN's by 0.28. Differences within a host missed by 0.14 eV, which is 90% of their mean size, though those over 0.2 eV had the right sign in 93% of pairs. The only three in oxides (Ga₂O₃ and ZnO) were all about 0.4 eV too shallow (34 to 71% of their depth). HSE06's gaps of GaN and AlN are 8% too narrow, and the other hybrids' 5 to 16% too wide. Oxides' gaps may be further off.", "relaxation_energies": "Missed. 20 were too large by 0.17 eV on average (53% of the measured mean), as an offset and not a factor, and the other hybrids' were larger still. In GaN about 0.07 eV of that comes from how the measured ones are defined. Changes within a host were good to 28%, and those over 0.1 eV had the right sign in 96% of pairs. Ten phonon energies were 37% too low, largely as they leave out the ions beyond the cell.", "light": "Missed. All 16 energies were too low, by 0.45 eV on average (17%; DD-r²SCAN's missed by 12% and HISS's by 11%) and by up to 1.3 in ZnO, though changes over 0.2 eV within a host all had the right sign. Ten widths in GaN were within 11% on average, but their order was unreliable.", "cross_sections": "Missed badly. 30 of 44 got a value. The 16 that release under three times their relaxation energy were off by a median factor of 10, and by up to 10⁵. The other 14 were off by a median factor of about 6,000, and by up to 10¹⁰ or more, nearly all too low, as were all 7 at attractive centres.", "barriers": "Missed. The cross-sections' own had a value for only 11, which missed by 0.02 eV on average, or as much as their size. Of the 16 classical barriers on the curves, 8 were under 0.1 eV, and the rest were 0.12 to 2.3 eV. So a high barrier or a small cross-section here doesn't show that the real capture is slow."}, "known_error": "A random sample, of 69 levels of 25 defects, was repeated in HSE06 in a cell about twice as large, at one k-point. In gaps over 2 eV the levels moved by 0.3% of the gap on average, the relaxation energies by 1.5% of their mean and the barriers by 5% of theirs. In narrower gaps those were 1.3%, 7% and 27%, the last mostly in a few cases. Cross-sections typically moved under twofold, but at worst by over 10⁵ (in Ge). By the later, fuller set of those repeats, about one in nine distances between the minima, and one in seven Huang–Rhys factors, moved by 10% or more. Searching 26 crossings in all coordinates changed their barriers by about 20% of their mean, and lowered 5 by over 0.1 eV. In a small cell, VASP's HSE06 repeated 172 sums of the two relaxation energies to 0.3% of their mean in the wider gaps, and to 0.5% in the narrower. In one more it ended in another electronic state, and was 55% higher. A barrier that rests on an extended curve is rough. Searching 61 defects again, with three times the random moves, found a lower state at 7 of their 183 stable charges (4%).", "definitions": "Q is the mass-weighted distance along the straight line from the higher charge's minimum (x = 0) to the lower's (x = 1). A charge's relaxation energy is its energy at the other's structure above its own minimum. Its phonon energy is from the cell's curvature along Q about that minimum, and its Huang–Rhys factor counts the phonons in its relaxation. A barrier on the curves is the least classical energy at which the two states meet, with the carrier at its band's edge. Tunnelling or a crossing off the line can make a real activation energy far lower, and a repulsive centre's field adds to it. Marcus's is (released − λ)²/4λ, for the mean relaxation energy λ, where the two are within twofold. A capture is inverted if it releases more than the final charge's relaxation energy. Light's energies are vertical ones, between the level and that band's edge. They're given where they lie in the gap and both charges keep the carrier on the defect, and don't show that it glows. A width is at half height, for a Gaussian. It takes one vibration along the line for all those in the cell, and so is narrower than they would give wherever soft and stiff ones both take part. A cross-section is for direct capture by many phonons alone, into one final structure, and is the coefficient over √(3kT/m), with the density-of-states mass. It leaves out capture through excited or hydrogen-like states, other vibrations, Auger capture and light, so a real one can be far larger. The carrier is taken to be in its band, though many oxides trap holes by themselves. A host's atom between the sites, with an empty site beside it, has sometimes just swung aside by about 1 Å, with its bonds whole. A small v is a vacancy.", "notes_with_values_in_HSE06_unless_they_name_another_method": ["Some of these results are doubtful; see the notes after them."], "band_gap_eV": {"HSE06": 5.59, "DD-r²SCAN": 6.65, "HISS": 6.62, "r²SCAN": 4.91}, "level_above_valence_band_eV": {"HSE06": 5.17, "DD-r²SCAN": 5.72, "HISS": 5.74, "r²SCAN": 4.61}, "distance_between_the_minima_u½Å": {"HSE06": 2.55, "DD-r²SCAN": 2.61, "HISS": 2.61, "r²SCAN": 2.5}, "longest_move_of_an_atom_Å": {"HSE06": 0.15, "DD-r²SCAN": 0.16, "HISS": 0.16, "r²SCAN": 0.15}, "part_of_each_relaxation_energy_from_ions_beyond_the_cell_eV": 0.2, "states": [{"charge": 0, "net_spin_μB": 1, "structure_in_HSE06": "One Hf lies on a 4-fold site of Al, with 4 N at 2.02 to 2.10 Å. One Y lies on a 4-fold site of Al, with 5 N at 2.16 to 2.99 Å. Those two atoms are 3.10 Å apart.", "relaxation_energy_eV": {"HSE06": 0.81, "DD-r²SCAN": 0.89, "HISS": 0.88, "r²SCAN": 0.82}, "phonon_energy_meV": {"HSE06": 28, "DD-r²SCAN": 29, "HISS": 29, "r²SCAN": 29}, "Huang_Rhys_factor": {"HSE06": 23.0, "DD-r²SCAN": 25.0, "HISS": 25.0, "r²SCAN": 23.0}}, {"charge": -1, "net_spin_μB": 2, "structure_in_HSE06": "One Hf lies on a 4-fold site of Al, with 5 N at 2.03 to 2.90 Å. One Y lies on a 4-fold site of Al, with 5 N at 2.17 to 2.92 Å. Those two atoms are 2.96 Å apart.", "relaxation_energy_eV": {"HSE06": 0.76, "DD-r²SCAN": 0.83, "HISS": 0.83, "r²SCAN": 0.74}, "phonon_energy_meV": {"HSE06": 29, "DD-r²SCAN": 30, "HISS": 30, "r²SCAN": 29}, "Huang_Rhys_factor": {"HSE06": 21.0, "DD-r²SCAN": 23.0, "HISS": 23.0, "r²SCAN": 20.0}}], "electron_capture": {"reaction": "Hf_Al–Y_Al(0) + e⁻ → Hf_Al–Y_Al(-1)", "centre": "neutral", "energy_released_eV": {"HSE06": 0.43, "DD-r²SCAN": 0.93, "HISS": 0.88, "r²SCAN": 0.3}, "barrier_on_the_curves_eV": {"HSE06": 0.04, "DD-r²SCAN": 0.0, "HISS": 0.0, "r²SCAN": 0.08}, "Marcus's_barrier_eV": {"HSE06": 0.04, "DD-r²SCAN": 0.0, "HISS": 0.0, "r²SCAN": 0.07}, "emitted_light_eV": {"DD-r²SCAN": 0.1, "HISS": 0.05}, "absorbed_light_that_frees_the_carrier_eV": {"HSE06": 1.24, "DD-r²SCAN": 1.81, "HISS": 1.77, "r²SCAN": 1.12}, "direct_multiphonon_cross_section_at_300_K_cm²": {"HSE06": 5.9e-17, "DD-r²SCAN": 2.6e-16, "HISS": 2.7e-16, "r²SCAN": 1.4e-17}, "its_range_among_the_hybrids_in_decades": 0.7, "in_HSE06": {"coupling_eV_per_u½Å": 0.0054, "coupling_taken_at": "Hf_Al–Y_Al(-1)", "Sommerfeld_factor_at_300_K": 1.0, "coefficient_at_300_K_cm³_per_s": 1.3e-09, "cross_section_cm²": {"150 K": 7.1e-17, "450 K": 5.3e-17}, "its_activation_energy_near_300_K_eV": -0.01}}, "hole_capture": {"reaction": "Hf_Al–Y_Al(-1) + h⁺ → Hf_Al–Y_Al(0)", "centre": "attractive", "energy_released_eV": {"HSE06": 5.17, "DD-r²SCAN": 5.72, "HISS": 5.74, "r²SCAN": 4.61}, "barrier_rests_on_an_extended_curve_in": "HSE06, DD-r²SCAN, HISS and r²SCAN", "barrier_on_the_curves_eV": {"HSE06": "over 2.5", "DD-r²SCAN": "over 2.5", "HISS": "over 2.5", "r²SCAN": "over 2.5"}, "Marcus's_barrier_eV": {"HSE06": "over 2.5", "DD-r²SCAN": "over 2.5", "HISS": "over 2.5", "r²SCAN": "over 2.5"}, "emitted_light_eV": {"HSE06": 4.36, "DD-r²SCAN": 4.84, "HISS": 4.85, "r²SCAN": 3.79}, "its_width_at_0_K_eV": {"HSE06": 0.46, "DD-r²SCAN": 0.48, "HISS": 0.48, "r²SCAN": 0.47}, "absorbed_light_that_frees_the_carrier_eV": {"DD-r²SCAN": 6.55, "HISS": 6.56}, "doubts_on_the_cross_section": "In HSE06 the capture releases over three times its relaxation energy, where one vibration gives far too little, and other routes usually take over. An attractive centre often captures much faster through its hydrogen-like states.", "direct_multiphonon_cross_section_at_300_K_cm²": {"HSE06": "under 1e-24", "DD-r²SCAN": "under 1e-24", "HISS": "under 1e-24", "r²SCAN": "under 1e-24"}, "in_HSE06": {"coupling_eV_per_u½Å": 0.002, "coupling_taken_at": "Hf_Al–Y_Al(0)", "Sommerfeld_factor_at_300_K": 16.0}}, "agreement_between_methods": {"the_level_lies": {"in the gap's upper half": "HSE06, DD-r²SCAN, HISS and r²SCAN"}, "the_lower_barrier_on_the_curves_is": {"the electron's": "HSE06, DD-r²SCAN, HISS and r²SCAN"}, "the_electron's_capture_is": {"not inverted": "HSE06 and r²SCAN", "inverted": "DD-r²SCAN and HISS"}, "the_hole's_capture_is": {"inverted": "HSE06, DD-r²SCAN, HISS and r²SCAN"}, "range_of_λ_among_the_hybrids_as_percent_of_its_mean": 9}, "atoms_in_HSE06": {"orbital_that_takes_the_carrier": "By Löwdin's projections at x = 0.5 and one k-point, which can make like atoms differ, it has 46% on Hf1 (mostly d) and 18% on Y1 (mostly d), and 2% on the half of the atoms that is furthest from the defect.", "bonds_and_near_distances_that_change_most_Å_from_0_to_-1": ["N9–Hf1 3.051 → 2.897", "Hf1–Y1 3.09 → 2.96", "N3–Hf1 2.061 → 2.159", "N8–Y1 2.988 → 2.919", "N4–Hf1 2.099 → 2.158", "N1–Al2 1.822 → 1.773", "Al1–N2 1.863 → 1.822"], "columns": "atom | place at x = 0, in Å from the defect's middle | move to x = 1, in Å | moments at x = 0 and 1, in μB | Bader charges likewise", "nearest_atoms": ["Hf1 | -0.76 -1.35 0.01 | 0.06 0.06 -0.13 | 0.32 0.67 | 2.05 1.75", "Y1 | 0.76 1.35 -0.01 | -0.01 -0.06 -0.06 | 0.22 0.37 | 1.87 1.78", "N1 | -1.11 0.49 -0.75 | -0.10 0.09 0.01 | 0.04 0.08 | -2.17 -2.23", "N2 | 0.87 -2.36 -0.67 | 0.06 -0.08 0.03 | 0.03 0.06 | -2.33 -2.39", "N3 | -0.85 -1.35 2.07 | 0.01 0.00 -0.03 | 0.02 0.04 | -2.32 -2.37", "N4 | -2.53 -2.30 -0.60 | -0.02 -0.01 0.01 | 0.03 0.04 | -2.33 -2.36", "N5 | 2.55 0.34 -0.69 | 0.06 -0.01 0.02 | 0.03 0.05 | -2.38 -2.40", "N6 | 0.71 3.45 -0.65 | -0.01 -0.01 0.01 | 0.01 0.02 | -2.37 -2.38", "N7 | 0.73 1.39 2.20 | 0.00 0.00 -0.03 | 0.02 0.02 | -2.38 -2.40", "N8 | 0.74 1.38 -3.00 | 0.00 0.01 0.01 | 0.00 0.01 | -2.48 -2.50", "N9 | -0.83 -1.35 -3.04 | -0.01 -0.01 0.03 | 0.00 0.02 | -2.48 -2.50", "Al1 | 0.76 -4.09 0.01 | 0.00 -0.03 0.03 | 0.01 0.02 | 2.48 2.48", "Al2 | -2.48 1.41 0.02 | -0.06 0.04 0.04 | 0.01 0.02 | 2.48 2.48"]}, "curves_in_HSE06": {"columns": "x | Q in u½Å | the cell's energy in eV above its own minimum, of Hf_Al–Y_Al(0) | of Hf_Al–Y_Al(-1). Brackets mark a point that the curve leaves out, as one charge's electrons are changing their state there or before it, and a dash one that wasn't obtained.", "points": ["-2.05 | -5.23 | 2.597 | –", "-1.51 | -3.83 | 1.399 | –", "-0.99 | -2.51 | 0.600 | (1.640)", "-0.48 | -1.21 | 0.140 | 1.085", "0.00 | 0.00 | 0.000 | 0.556", "0.25 | 0.64 | 0.039 | 0.327", "0.50 | 1.27 | 0.154 | 0.151", "0.75 | 1.91 | 0.345 | 0.039", "1.00 | 2.55 | 0.610 | 0.000", "1.48 | 3.76 | 1.310 | 0.153", "1.94 | 4.94 | (2.221) | 0.613", "2.40 | 6.12 | – | 1.410", "2.88 | 7.33 | – | 2.609"]}, "host_crystal": {"primitive_cell_Å": ["3.1071 0.0000 0.0000", "-1.5536 2.6908 0.0000", "0.0000 0.0000 4.9789"], "supercell_matrix": [[-4, 0, 0], [1, -2, 2], [2, 5, 0]], "nearest_image_Å": 12.4, "means_over_directions_in_r²SCAN": {"optical_permittivity": 4.24, "static_permittivity": 8.23, "mean_longitudinal_optical_phonon_meV": 113}, "masses_of_one_band_and_valley_in_HSE06": {"electron": {"density_of_states": 0.3, "harmonic_mean": 0.3}, "hole": {"density_of_states": 1.6, "harmonic_mean": 0.64}}}, "notes_on_the_results": {"notes_with_values_in_HSE06_unless_they_name_another_method": ["When the lowest Hf_Al–Y_Al(-1) was given a hole, it relaxed to a state 0.08 eV above the lowest Hf_Al–Y_Al(0)."]}, "run_times": ["HSE06 relaxation and search for lower electronic states in our DFT code, 4 runs (160 atoms): 22 to 32 s each on one H100.", "HSE06 in our DFT code: both charges' relaxations, the points of both curves, and the searches for lower electronic states (160 atoms): 148 s on one H100.", "HSE06 relaxation of the perfect supercell, and band edges in the primitive cell, in our DFT code (160 atoms): 16 s on one H200.", "HSE06 electron–phonon couplings with the band edges in our DFT code (160 atoms): 104 s on one H100.", "DD-r²SCAN in our DFT code: both charges' relaxations, the points of both curves, and the searches for lower electronic states (160 atoms): 190 s on one H100.", "DD-r²SCAN relaxation of the perfect supercell, and band edges in the primitive cell, in our DFT code (160 atoms): 17 s on one H200.", "HISS in our DFT code: both charges' relaxations, the points of both curves, and the searches for lower electronic states (160 atoms): 213 s on one H100.", "HISS relaxation of the perfect supercell, and band edges in the primitive cell, in our DFT code (160 atoms): 34 s on one H200.", "r²SCAN in our DFT code: both charges' relaxations, the points of both curves, and the searches for lower electronic states (160 atoms): 913 s on 32 vCPUs (AMD EPYC 9755).", "r²SCAN relaxation of the perfect supercell, and band edges in the primitive cell, in our DFT code (160 atoms): 12 s on one H200."]}